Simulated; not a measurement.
{"subject": "a clean grain boundary", "material": "Nb (bcc)", "boundary": "Σ37 (743)[-111] symmetric tilt boundary", "method": "Plane-wave PAW DFT in our DFT code, at 0 K, without vibrations or spin–orbit coupling. The cell is a periodic bicrystal of 72 atoms, with two equivalent boundaries about 14 Å apart. r²SCAN relaxed its atoms (to 0.01 eV/Å, from a shaken start in place of the program's test for saddles) and its third vector, with the other two held at r²SCAN's bulk lattice. The boundary's energy is the bicrystal's excess over the perfect crystal, on the same k-points in the plane. The work of separation is the energy to part one boundary into two faces in the same repeat, so it has no plastic work and no larger reconstruction. The faces are as the cut leaves them, and may keep part of the boundary. r²SCAN relaxed the faces on a coarser mesh, and their energy is on the bicrystal's. The values in PBEsol and RPBE are single points on r²SCAN's structures, scaled evenly to each method's own bulk volume. The bicrystal's mesh has 74 k-points, a Gaussian smearing of 0.15 eV is extrapolated to none, and the smooth cutoff's middle is 450 eV in r²SCAN, 450 eV in PBEsol and 450 eV in RPBE. The search for lower electronic states was on for these energies.", "search": "Potentials only proposed the structures. 938 trials, many with annealing, varied the grains' slide and the boundary's number of atoms, in repeats of up to 2 coincidence cells. Most ran on the learned potential NEP89, and the learned potential PET-MAD ranked the best. The first two searches, which were independent, ended on the same energy. r²SCAN relaxed 5 candidates, and this is the lowest that ended soundly, or the simplest within 0.003 J/m² plus 0.7% of it. The cut is the weakest that the potential found among 55 flat and wavy ones, with the two weakest compared in r²SCAN.", "lab_check": "This sort missed its lab check, of clean boundaries in metals. The median of three of our higher-energy boundaries stood for a polycrystal. The energies were measured hot, and ours are at 0 K. Works of separation are unchecked.", "our_tests": "These are of samples from all our crystals. Of 62 boundaries searched again, about three times as long and from other seeds, 4 fell by 3 to 5% in energy and no other by over 1%. In 30, grains 1.7 times as thick changed the energy by 1.3% on average (at most 6.5%), and the excess volume by 0.03 Å (10% of its mean). Relaxing 13 again, with no symmetry and the program's own tolerances and test for saddles, left 12 within 0.5%, while one grain of the other transformed. On six, VASP's r²SCAN was within 3% of our DFT code's in the work of separation, and in the energy within 4%, or 0.003 J/m² for a twin of 0.02.", "doubts": ["Some of these results are doubtful; see the notes after them."], "geometry": {"relation": "The upper grain is the lower one turned by 180° about the boundary's normal.", "disorientation_deg": 50.6, "lower_grain's_directions": {"x": "[-111]", "y": "[1 -10 11]"}, "r²SCAN_lattice_constants_A": [3.303, 3.303, 3.303], "in_series": ["symmetric tilt about [-111], at 50.6° (the tilt angle, which is 0° on (110))"]}, "boundary_energy_J_m2": {"r²SCAN": 0.687, "PBEsol": 0.752, "RPBE": 0.68}, "work_of_separation_J_m2": {"r²SCAN": 4.23, "PBEsol": 4.41, "RPBE": 3.65}, "agreement": "The methods agree on the sign of the boundary's energy, and span 10% of r²SCAN's value. The methods agree on the sign of the work of separation, and span 18% of r²SCAN's value.", "r²SCAN_plain_faces": {"about": "r²SCAN relaxed the perfect crystal's slab, 14 Å thick or more and in its smallest repeat, at the flat cut on this plane that the potential found weakest. Where the grains' planes differ, it's the mean of their two slabs. The work to those faces is the work of that cleaving less the boundary's energy.", "work_of_cleaving_the_perfect_crystal_J_m2": 4.99, "work_of_separation_to_those_faces_J_m2": 4.3}, "r²SCAN_form": {"about": "A bond joins atoms within 3.99 Å. An atom is disturbed if its nearest shells, of twelve or more atoms, lie, as a root mean square, over a tenth of the shortest bond from their places in either grain. A hole's radius is the distance from its middle to the nearest nucleus. Counts are for one boundary.", "excess_volume_A3_per_A2": 0.08, "repeat_in_coincidence_cells": 1, "repeat's_area_A2": 46.9, "the_boundary's_plane_is": "no mirror or glide plane", "disturbed_atoms_per_nm2": 27.7, "net_bonds_missing_per_nm2": 0.0, "bonds_cut_in_separation_per_nm2": 59.7, "shortest_distances_A": {"bicrystal": {"Nb–Nb": 2.56}, "bulk": {"Nb–Nb": 2.86}}, "roomiest_hole's_radius_A": {"bicrystal": 2.01, "bulk": 1.85}}, "r²SCAN_sites": {"about": "The 12 most disturbed of the boundary's unlike sites, and then the bulk's.", "columns": ["element", "height_over_the_boundary_A", "in_each_repeat", "bonds", "shortest_bond_A", "mean_bond_A", "voronoi_volume_A3", "bader_charge_e"], "rows": [["Nb", 0.02, 1, 13, 2.56, 3.01, 17.3, -0.14], ["Nb", -0.29, 1, 15, 2.78, 3.19, 19.9, 0.09], ["Nb", 2.42, 1, 13, 2.59, 3.0, 17.3, -0.1], ["Nb", -0.16, 1, 14, 2.78, 3.06, 18.1, 0.01], ["Nb", -0.16, 1, 14, 2.8, 3.07, 18.5, 0.02], ["Nb", -1.56, 1, 14, 2.71, 3.07, 18.3, 0.0], ["Nb", -1.6, 1, 14, 2.75, 3.09, 18.7, 0.01], ["Nb", -1.46, 1, 14, 2.77, 3.05, 18.0, 0.03], ["Nb", 2.7, 1, 15, 2.77, 3.18, 19.6, 0.07], ["Nb", -2.41, 1, 14, 2.56, 3.07, 17.9, -0.02], ["Nb", 4.84, 1, 14, 2.59, 3.07, 17.9, -0.02], ["Nb", 1.25, 1, 14, 2.82, 3.1, 18.5, -0.03], ["Nb", "bulk", null, 14, 2.86, 3.05, 18.0, 0.0]]}, "r²SCAN_other_forms": [{"repeat_in_coincidence_cells": 1, "boundary_energy_J_m2": 0.732, "excess_volume_A3_per_A2": 0.07}, {"repeat_in_coincidence_cells": 1, "boundary_energy_J_m2": 0.737, "excess_volume_A3_per_A2": 0.08}], "r²SCAN_structure": {"about": "The relaxed bicrystal, in Cartesian Å. One boundary lies at z = 13.90, and the other at about 0.", "cell": [[2.861, 0.0, 0.0], [-0.954, 16.407, 0.0], [0.0, 0.0, 27.806]], "atoms": ["Nb 1.94 8.83 0.02", "Nb 1.16 1.86 1.23", "Nb 1.20 6.42 1.24", "Nb 0.19 13.67 1.25", "Nb 0.35 8.87 2.42", "Nb -0.73 15.98 2.57", "Nb 0.24 4.16 2.58", "Nb 2.11 11.39 2.70", "Nb 2.14 6.56 3.86", "Nb 2.12 1.92 3.95", "Nb 1.19 13.74 3.99", "Nb 1.26 9.12 4.84", "Nb 1.17 4.31 5.28", "Nb 0.23 16.14 5.33", "Nb 0.28 11.63 5.60", "Nb 0.23 6.78 6.44", "Nb 0.22 2.12 6.71", "Nb -0.67 13.99 6.79", "Nb 2.21 9.36 7.35", "Nb 2.11 4.51 7.96", "Nb 1.21 16.38 8.14", "Nb 1.26 11.85 8.34", "Nb 1.17 6.99 8.98", "Nb 1.17 2.37 9.50", "Nb 0.29 14.24 9.58", "Nb 0.26 9.56 9.88", "Nb 0.22 4.74 10.69", "Nb 0.27 0.24 10.91", "Nb -0.68 12.06 10.98", "Nb 2.08 7.22 11.50", "Nb 2.25 2.67 12.30", "Nb 1.39 14.48 12.34", "Nb 1.32 9.85 12.44", "Nb 1.07 5.05 13.61", "Nb 0.89 0.43 13.74", "Nb -0.11 12.25 13.75", "Nb -0.03 7.58 13.92", "Nb 0.74 14.55 15.14", "Nb 0.71 9.99 15.14", "Nb 1.72 2.74 15.15", "Nb 1.56 7.54 16.33", "Nb 2.64 0.43 16.47", "Nb 1.67 12.25 16.48", "Nb -0.20 5.02 16.60", "Nb -0.24 9.85 17.76", "Nb -0.21 14.49 17.85", "Nb 0.71 2.66 17.89", "Nb 0.65 7.28 18.74", "Nb 0.73 12.10 19.18", "Nb 1.67 0.26 19.24", "Nb 1.63 4.77 19.50", "Nb 1.68 9.63 20.34", "Nb 1.69 14.29 20.61", "Nb 2.57 2.42 20.70", "Nb -0.30 7.05 21.25", "Nb -0.21 11.90 21.86", "Nb 0.70 0.03 22.04", "Nb 0.65 4.56 22.24", "Nb 0.74 9.41 22.89", "Nb 0.74 14.04 23.40", "Nb 1.62 2.16 23.49", "Nb 1.64 6.84 23.79", "Nb 1.69 11.67 24.60", "Nb 1.64 16.17 24.81", "Nb 2.58 4.35 24.89", "Nb -0.17 9.19 25.40", "Nb -0.35 13.74 26.20", "Nb 0.51 1.93 26.25", "Nb 0.59 6.55 26.35", "Nb 0.83 11.36 27.52", "Nb 1.02 15.98 27.64", "Nb 2.02 4.16 27.65"]}, "notes_on_the_results": {"doubts": ["The grains are distorted even in their middles (an atom's neighbours lie up to 0.19 Å from their places), so the two boundaries interact. ", "Its other forms may differ from it only in their grains' thickness.", "In r²SCAN the cleaved cell is spin-polarised."]}, "run_times": ["search for the boundary's low forms, on the learned potential NEP89 (in LAMMPS) and the learned potential PET-MAD, 2 runs: 276 to 297 s each on 16 vCPUs (AMD EPYC).", "r²SCAN relaxation of the bulk, in our DFT code (1 atoms): 16 s on 16 vCPUs (AMD EPYC).", "r²SCAN relaxation of one form of the boundary, with single points of it and of the perfect crystal, in our DFT code, 5 runs (66 to 72 atoms): 309 to 2,133 s each on 16 vCPUs (AMD EPYC, Intel Xeon).", "r²SCAN single points of the bicrystal and the perfect crystal, in our DFT code (72 atoms): 1,270 s on 16 vCPUs (Intel Xeon).", "search for the weakest cut, on the learned potential PET-MAD (72 atoms): 84 s on 16 vCPUs (AMD EPYC).", "r²SCAN relaxation and single point of the cleaved cell, in our DFT code, 2 runs (72 atoms): 2,885 to 3,923 s each on 16 vCPUs (AMD EPYC, Intel Xeon).", "PBEsol relaxation of the bulk, in our DFT code (1 atoms): 12 s on 16 vCPUs (AMD EPYC).", "PBEsol single points of the bicrystal and the perfect crystal, in our DFT code (72 atoms): 21 s on one H100.", "PBEsol single point of the cleaved cell, in our DFT code (72 atoms): 31 s on one H100.", "RPBE relaxation of the bulk, in our DFT code (1 atoms): 12 s on 16 vCPUs (AMD EPYC).", "RPBE single points of the bicrystal and the perfect crystal, in our DFT code (72 atoms): 24 s on one H100.", "RPBE single point of the cleaved cell, in our DFT code (72 atoms): 38 s on one H100.", "r²SCAN single points of the bicrystal and the perfect crystal, in our DFT code, 2 runs (66 to 70 atoms): 33 to 46 s each on one H100.", "search for the perfect crystal's weakest flat cut, on the learned potential PET-MAD (37 atoms): 19 s on 8 vCPUs (AMD EPYC).", "r²SCAN relaxation and single point of the cleaved cell, in our DFT code (37 atoms): 66 s on one H100."]}